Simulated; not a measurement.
{"formula": "Ag2AsOF5", "space_group": "Imm2", "property": "band gap under pressure", "method": {"name": "r²SCAN, from cells of slightly less and more volume with the shape and atoms relaxed, at 0 K", "program": "dft", "known_error": "In our tests of r²SCAN on nine mostly stiff crystals without moments, the gap's dE/d ln V was on average 1.0 eV from the measured one and its dE/dP 7 meV per GPa, though a soft crystal's error per GPa can be many times that."}, "notes": ["The remaining notes are on the crystal's structure and ground state.", "r²SCAN puts Cu's and Ag's filled d levels too high, so such a compound's gap is typically 1 to 2 eV too narrow, and can close."], "caution": "Some of these results are doubtful; see the notes after them.", "structure": {"cell": {"a": 6.196, "b": 7.875, "c": 6.275}, "sites": [["Ag", "4d", 0, 0.2426, 0], ["As", "2a", 0, 0, 0.4384], ["O", "2a", 0, 0, 0.1694], ["F", "2a", 0, 0, 0.7221], ["F", "4c", 0.2908, 0, 0.4627], ["F", "4d", 0, 0.224, 0.4628]], "relaxed_in": "r²SCAN", "starting_structure": "a calculated one, made by putting other elements into a structure from the Materials Project or the Crystallography Open Database and relaxing it with the learned potential PET-OMat"}, "values": {"gap_slope_with_pressure_meV_per_GPa": -24.4, "gap_slope_with_log_volume_eV": 0.8, "least_direct_gap_slope_with_log_volume_eV": 0.67, "hydrostatic_bulk_modulus_GPa": 32.7}, "ground_state": {"method": "r²SCAN", "program": "dft", "energy_above_hull_meV_per_atom": 66, "band_gap_eV": 1.92, "magnetic_order": "none"}, "notes_on_the_results": {"notes": ["With 2% less and more volume (steps of 0.02 in ln V), and the shape and atoms relaxed, the pressure changes by +0.70 and −0.61 GPa, which is a bulk modulus of 32.7 GPa. Each 1% of volume changes a by 0.43%, b by 0.05% and c by 0.53%.", "The r²SCAN gap changes by −17 meV when squeezed and by +15 meV when stretched, so dE/d ln V is 0.80 eV and dE/dP is −24.4 meV per GPa.", "The least direct gap changes by −12 meV when squeezed and by +15 meV when stretched, so its dE/d ln V is 0.67 eV and its dE/dP is −20.4 meV per GPa.", "A small strain leads to a lower energy, so the structure may be unstable, and these results are for it with its symmetry kept.", "A slope of under 1 eV in the volume is within the method's error, so even its sign is unsure."]}, "run_times": {"this_property": ["r²SCAN relaxation in a fixed cell, 6 runs (9 atoms, 288 k-points): from 9 s (2 steps) to 24 s (6 steps) on 16 vCPUs (AMD EPYC), summing to 94 s.", "r²SCAN single point with band energies, 3 runs (9 atoms, 4×4×4 k-mesh, bands at 55 k-points): 8 to 10 s each on 4 vCPUs (AMD EPYC), summing to 26 s.", "Together these used 27 vCPU-minutes."]}}